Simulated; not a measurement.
{"formula": "CaLa2InO", "space_group": "P4/mmm", "property": "relaxed structure and formation energy", "method": {"name": "r²SCAN+rVV10", "program": "dft"}, "notes": ["A learned potential took the relaxation's first steps, and DFT finished it. No distortion of lower symmetry was looked for, except any that an order of spins or orbitals brings, so the crystal may be unstable against one.", "The hull is built from a list of measured and predicted phases of these elements, in the same method. Most of those were relaxed by a learned potential and then loosely by DFT, which in a few left the potential's cell as it was.", "The states at the Fermi level are averaged over about 0.1 eV.", "The formation energy is relative to fcc Ca, double hcp La, fcc In and O₂ molecules.", "Our list of phases has no other structure of this formula, so none was compared."], "structure": {"cell": {"a": 5.061, "c": 4.876}, "sites": [["Ca", "1a", 0, 0, 0], ["La", "2e", 0, 0.5, 0.5], ["In", "1c", 0.5, 0.5, 0], ["O", "1b", 0, 0, 0.5]], "relaxed_in": "r²SCAN+rVV10", "before_relaxation": {"source": "a calculated one from the Alexandria database", "space_group": "P4/mmm", "cell": {"a": 5.085, "c": 4.938}, "sites": [["Ca", "1a", 0, 0, 0], ["La", "2e", 0, 0.5, 0.5], ["In", "1c", 0.5, 0.5, 0], ["O", "1b", 0, 0, 0.5]]}}, "values": {"formation_energy_eV_per_atom": -1.606, "energy_above_hull_meV_per_atom": 33, "cohesive_energy_eV_per_atom": 4.84, "band_gap_eV": 0.0, "states_at_fermi_level_per_eV_per_atom": 0.47, "unenhanced_sommerfeld_coefficient_mJ_per_K2_per_mol_of_atoms": 1.11, "density_g_per_cm3": 5.97, "volume_Å3_per_atom": 24.98, "magnetic_order": "none", "dimensions_of_bonding": 3, "is_polar": false, "nearest_neighbours_Å": {"Ca–O": 2.44, "La–O": 2.53, "La–In": 3.51}, "neighbours": {"Ca": "2 O at 2.44 Å (180° apart), 8 La at 3.51 Å and 4 In at 3.58 Å", "La": "2 O at 2.53 Å (180° apart), 4 Ca at 3.51 Å, 4 In at 3.51 Å and 4 La at 3.58 Å", "In": "8 La at 3.51 Å and 4 Ca at 3.58 Å [cuboctahedron]", "O": "2 Ca at 2.44 Å and 4 La at 2.53 Å [OCa₂La₄ octahedron]"}, "lowest_mixture_of_other_formulas": [{"formula": "La3InO", "space_group": "Pm-3m", "share_of_atoms": 0.5, "formation_energy_eV_per_atom": -1.626, "structure_is_by_analogy": true}, {"formula": "CaLaIn", "space_group": "P6_3/mmc", "share_of_atoms": 0.3, "formation_energy_eV_per_atom": -0.565, "structure_is_from": "OQMD"}, {"formula": "CaO", "space_group": "Fm-3m", "share_of_atoms": 0.2, "formation_energy_eV_per_atom": -3.28, "structure_is_from": "the Materials Project"}], "energy_above_that_mixture_meV_per_atom": 33}, "notes_on_the_results": {"notes": ["No lower state came from starting with parallel or opposed spins. The first, coarse run had moments, which died in the relaxation."], "on_the_method": {"known_error": "On compounds with a large volume per atom in our tests, it missed measured formation enthalpies by 0.06 eV per atom and volumes by 1.7% on average. Its competing phases and elements may have used any of our builds. Put on one zero, their energies agreed within 0.13 meV per atom in nine of ten, but about one magnetic run in fifty ended in another state."}}, "run_times": {"relaxation_and_ground_state": ["The learned potential PET-MAD, first guess at the structure, which DFT may not use (5 atoms): 13 s on 4 vCPUs (AMD EPYC).", "r²SCAN+rVV10 single point, 11 runs: from 6 s (5 atoms, 256 k-points, light settings) to 14 s (10 atoms, 128 k-points, spin-polarised, light settings) on 4 vCPUs (AMD EPYC), summing to 2.0 min.", "r²SCAN+rVV10 single point (10 atoms, 128 k-points, spin-polarised, light settings): 9 s on 16 vCPUs (AMD EPYC).", "r²SCAN+rVV10 relaxation (5 atoms, 288 k-points, spin-polarised, 4 steps): 13 s on 16 vCPUs (AMD EPYC).", "r²SCAN+rVV10 single point with band energies (5 atoms, 360 k-points, bands at 183 k-points): 14 s on 4 vCPUs (AMD EPYC).", "Together these used 16 vCPU-minutes."]}}